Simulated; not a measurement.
{"formula": "Ba2CaCu3F14", "space_group": "C2/c", "property": "refractive index and optical absorption", "method": {"name": "r²SCAN by independent particles, moved to HSE06's gap, without excitons, local fields, phonons or spin–orbit coupling", "program": "dft", "known_error": "We have no test on magnets, and in our tests on 54 other crystals with direct gaps over 1.2 eV, it missed the refractive index measured below the gap by 3% on average."}, "notes": ["HSE06 can hold up moments and open a false gap in a compound of more than divalent copper that is really a metal.", "The onsets share the error of HSE06's gap. In our tests on 44 magnetic insulators of 3d metals, HSE06 missed the measured gap, mostly an edge of absorption, by 0.7 eV on average, and was usually too wide.", "The remaining notes are on the crystal's structure and ground state.", "r²SCAN can choose the wrong magnetic order, or give one to a crystal that really has none."], "caution": "Some of these results are doubtful; see the notes after them.", "structure": {"cell": {"a": 13.589, "b": 5.303, "c": 14.627, "beta": 92.18}, "sites": [["Ba", "8f", 0.1947, 0.4489, 0.1183], ["Ca", "4e", 0, 0.9211, 0.25], ["Cu", "4a", 0, 0, 0], ["Cu", "8f", 0.1182, 0.4831, 0.3765], ["F", "8f", 0.0118, 0.4421, 0.6591], ["F", "8f", 0.0593, 0.0514, 0.1158], ["F", "8f", 0.081, 0.2938, 0.4809], ["F", "8f", 0.128, 0.1979, 0.2978], ["F", "8f", 0.1191, 0.2215, 0.9526], ["F", "8f", 0.1602, 0.3037, 0.7792], ["F", "8f", 0.2513, 0.0601, 0.5815]], "relaxed_in": "r²SCAN", "starting_structure": "a calculated one from the Materials Project"}, "values": {"refractive_index_at_long_wavelengths": 1.85, "electronic_permittivity": 3.46, "refractive_index_at_589_nm": 3.27, "refractive_index_at_589_nm_by_polarisation": {"at 3° from b": 4.29, "at 36° from c": 3.83, "at 38° from a": 1.68}, "birefringence_at_long_wavelengths": 0.357, "birefringence_at_589_nm": 2.605, "abbe_number": null, "onset_of_direct_absorption_at_1_per_μm_eV": 2.05, "onset_above_band_gap_eV": 0.0, "onset_of_direct_absorption_at_10_per_μm_eV": 2.05, "direct_absorption_at_589_nm_per_μm": 62, "efficiency_of_an_ideal_solar_cell_0.5_μm_thick_by_direct_absorption_percent": 14.1}, "ground_state": {"method": "r²SCAN", "program": "dft", "energy_above_hull_meV_per_atom": 0, "magnetic_order": "antiferromagnetic"}, "notes_on_the_results": {"notes": ["Every transition is moved up by 1.58 eV, which makes the least direct gap 2.05 eV, as in HSE06. That is also its band gap.", "The transition across r²SCAN's least direct gap is weak: its Kane energy 2|p|²/m is 0.07 eV, as a mean over polarisations. That is summed over the 2 transitions within about 0.03 eV of the lowest. No transition at that point up to 3.0 eV higher has a mean Kane energy of 1 eV. But absorption is strong just above that gap, so the transition across the least direct gap doesn't describe the edge.", "The polarisations' onsets lie close together: their spread, from where one reaches 1 per μm to where all do, is 0.03 eV.", "Up to 9 eV, the mean ε₂, smoothed by 0.1 eV, has peaks of 8.2 at 2.1 eV, 1.4 at 3.2 eV, 2.0 at 5.1 eV and 1.9 at 6.6 eV.", "Light of 589 nm lies above the direct gap, so the index there is the real part of a complex one, which we haven't tested and which can change fast with the wavelength. The mean index doesn't rise from 656 nm to 486, where it is 2.50 and 0.82, so it has no Abbe number.", "The mean indices, the absorption, its onsets and the efficiency are from n and k averaged over the three principal polarisations, whose permittivities are the eigenvalues of the complex tensor. The electronic permittivity is the mean of those eigenvalues in the static limit, and so needn't be the mean index squared. At 589 nm the three polarisations have indices of 1.68, 3.84 and 4.29, and coefficients 4πk/λ of 1.2, 81 and 103 per μm. Where the polarisations differ much, a real film or powder can be far from their mean, depending on its grains' size and orientation. Strong transitions at lower photon energies push at least one polarisation's ε₁ near or below zero there. Local fields and those transitions' lifetimes would move and weaken that resonance, so the values at this wavelength are only rough.", "Sunlight (AM1.5G) offers 13.5 mA/cm² above the band gap of 2.05 eV, of which a film 500 nm thick on a mirror, with no reflection at its front, absorbs 8.8. With only the radiative loss of a perfect absorber with that gap, a film's efficiency would be 14.1%. That is as uncertain as the absorption near the edge.", "At photon energies where a polarisation has a negative ε₁ and an ε₂ under 0.05, it reflects light and hardly absorbs it, so its k counts as zero in the absorption, the onsets and the efficiency. That holds for a uniform film, and for these smeared lines, which have no far tails. Lines with tails could absorb much of that light, and so could a film of very fine grains, unless all three ε₁ are negative. Counting that k would raise the efficiency from 14.1 to 15.7%.", "The shift exceeds the gap that it corrects, so the strength of the absorption near the edge is uncertain. Where that absorption is strong, the index is uncertain too, even at long wavelengths. In a magnet one shift for all transitions is crude, and those within an ion's own shell, which colour many such crystals, are missing.", "The remaining notes are on the crystal's structure and ground state.", "Without a U, the gap in r²SCAN of a compound with moments on an open d shell can be several times too narrow."]}, "run_times": {"this_property": ["HSE06 single point with band energies (80 atoms, 6 k-points, bands at 2 k-points, spin-polarised): 2.1 min on 32 vCPUs (AMD EPYC).", "r²SCAN single point with independent-particle optics (80 atoms, 48 k-points, 659 bands, k·p interpolation between the k-points, spin-polarised): 8.5 min on 16 vCPUs (AMD EPYC).", "r²SCAN single point with independent-particle optics (80 atoms, 48 k-points, 1 k-point for the optics, 150 empty bands, spin-polarised): 21 min on 16 vCPUs (AMD EPYC).", "Together these used 9.0 vCPU-hours."]}}